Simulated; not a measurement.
{"formula": "BaCu6Ge2S8", "space_group": "Pbcm", "property": "electric field gradients and quadrupole couplings", "method": {"name": "r²SCAN", "program": "dft", "known_error": "In our tests on 74 crystals, 83 quadrupole couplings of various elements lay typically 10% from the measured ones, and within 25% four times in five, though small ones can be far off."}, "notes": ["The gradients are for atoms at rest. Vzz is the tensor's principal value of largest size. A coupling is the size of eQVzz/h, for the isotope's tabulated quadrupole moment Q (Stone, IAEA, INDC(NDS)-0833, 2021). A site's number counts its element's sites in the structure's order.", "The remaining notes are on the crystal's structure and ground state.", "r²SCAN puts Cu's and Ag's filled d levels too high, so such a compound's gap is typically 0.6 to 1.1 eV too narrow, and can close."], "caution": "Some of these results are doubtful; see the notes after them.", "structure": {"cell": {"a": 6.109, "b": 11.979, "c": 17.485}, "sites": [["Ba", "4d", 0.0693, 0.2281, 0.25], ["Cu", "8e", 0.0517, 0.0042, 0.6285], ["Cu", "8e", 0.4424, 0.5926, 0.5469], ["Cu", "8e", 0.4924, 0.2059, 0.1247], ["Ge", "4c", 0.0082, 0.25, 0], ["Ge", "4d", 0.4566, 0.9573, 0.25], ["S", "4d", 0.1903, 0.4962, 0.25], ["S", "4d", 0.4219, 0.7716, 0.25], ["S", "8e", 0.2251, 0.63, 0.0556], ["S", "8e", 0.2285, 0.1656, 0.584], ["S", "8e", 0.3128, 0.0269, 0.1404]], "relaxed_in": "r²SCAN", "starting_structure": "a calculated one from the Materials Project"}, "values": {"sites": {"Ba": {"Vzz_1e21_V_per_m2": -9.24, "asymmetry": 0.48, "isotope": "137Ba", "quadrupole_coupling_size_MHz": 52.7, "highest_NQR_line_MHz": 27.4}, "Cu1": {"Vzz_1e21_V_per_m2": 1.49, "asymmetry": 0.78, "Vzz_axis": "at 58° to its shortest bond (to S)", "isotope": "63Cu", "quadrupole_coupling_size_MHz": 7.92, "highest_NQR_line_MHz": 4.34}, "Cu2": {"Vzz_1e21_V_per_m2": 8.85, "asymmetry": 0.07, "Vzz_axis": "at 87° to its shortest bond (to S)", "isotope": "63Cu", "quadrupole_coupling_size_MHz": 47.1, "highest_NQR_line_MHz": 23.6}, "Cu3": {"Vzz_1e21_V_per_m2": 2.97, "asymmetry": 0.93, "Vzz_axis": "towards a neighbouring S", "isotope": "63Cu", "quadrupole_coupling_size_MHz": 15.8, "highest_NQR_line_MHz": 8.97}, "Ge1": {"Vzz_1e21_V_per_m2": -2.36, "asymmetry": 0.05, "isotope": "73Ge", "quadrupole_coupling_size_MHz": 11.2, "highest_NQR_line_MHz": 1.86}, "Ge2": {"Vzz_1e21_V_per_m2": -1.71, "asymmetry": 0.02, "isotope": "73Ge", "quadrupole_coupling_size_MHz": 8.1, "highest_NQR_line_MHz": 1.35}, "S1": {"Vzz_1e21_V_per_m2": 13.6, "asymmetry": 0.55, "isotope": "33S", "quadrupole_coupling_size_MHz": 22.9, "highest_NQR_line_MHz": 12.0}, "S2": {"Vzz_1e21_V_per_m2": 12.7, "asymmetry": 0.72, "isotope": "33S", "quadrupole_coupling_size_MHz": 21.4, "highest_NQR_line_MHz": 11.6}, "S3": {"Vzz_1e21_V_per_m2": 11.0, "asymmetry": 0.32, "isotope": "33S", "quadrupole_coupling_size_MHz": 18.5, "highest_NQR_line_MHz": 9.41}, "S4": {"Vzz_1e21_V_per_m2": 11.6, "asymmetry": 0.47, "isotope": "33S", "quadrupole_coupling_size_MHz": 19.5, "highest_NQR_line_MHz": 10.1}, "S5": {"Vzz_1e21_V_per_m2": 11.6, "asymmetry": 0.17, "isotope": "33S", "quadrupole_coupling_size_MHz": 19.5, "highest_NQR_line_MHz": 9.82}}}, "ground_state": {"method": "r²SCAN", "program": "dft", "energy_above_hull_meV_per_atom": 24, "magnetic_order": "none"}, "notes_on_the_results": {"notes": ["By Löwdin's projections, Cu1's d orbitals hold 9.80 electrons, and dxy + dx²−y² − (dxz + dyz)/2 − dz² is −0.02, with z along the axis of Vzz; Cu2's d orbitals hold 9.82 electrons, and dxy + dx²−y² − (dxz + dyz)/2 − dz² is −0.02, with z along the axis of Vzz; Cu3's d orbitals hold 9.81 electrons, and dxy + dx²−y² − (dxz + dyz)/2 − dz² is +0.01, with z along the axis of Vzz. These counts move charge from anions to cations, so they compare only between sites with like neighbours, and to about 0.03 electron. A positive imbalance makes Vzz more positive, but uneven p orbitals, which aren't counted, often outweigh it.", "Where the asymmetry is near 1, Vzz's sign and axis say little."]}, "run_times": {"this_property": ["r²SCAN single point with electric field gradients (68 atoms, 36 k-points): 72 s on 16 vCPUs (AMD EPYC).", "r²SCAN single point (68 atoms, 36 k-points): 2.0 min on 16 vCPUs (AMD EPYC).", "Together these used 52 vCPU-minutes."]}}